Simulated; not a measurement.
{"film": "amorphous GeSe", "guest": "Cs", "charge": "+1", "method": "Plane-wave PAW DFT in our DFT code, at Γ, in fixed periodic cells with one added atom of the guest. Many starts were proposed by a learned potential, and r²SCAN found every structure here, with a cutoff of 330 eV, coarse grids and a held total spin. Energies are single points at those structures, with a free spin and the program's search for lower electronic states, in r²SCAN, r²SCAN+rVV10 and PBEsol at 570 eV, and in HSE06 and DD-PBE0 at 510 eV. (The cutoffs are smooth, and the program's warnings quote their upper ends, 10% higher.) Another method may prefer another site, spin or path than r²SCAN's. DD-PBE0 is PBE0 with 1/ε∞ of exact exchange, here 0.11. A full shell with a wide gap was tested for a magnetic state only in r²SCAN. There is no spin–orbit coupling, and no thermal or zero-point term. A cell's highest filled and lowest empty Kohn–Sham levels are given where they lie at the guest, shifted for its images, which can put them outside the gap.", "cells": "The film is modelled by 6 periodic cells, with no surface, which were chosen from 10 for a low energy and a wide gap. First a learned NEP potential quenched them from the melt at a median rate of about 0.5 K/ps under 0.3 GPa, and the learned PET-MAD-S 1.6 annealed those. r²SCAN, in an earlier build of our DFT code, then aged each by keeping whichever of over 100 local disturbances lowered it, and r²SCAN+rVV10 relaxed it to zero stress. This record uses 2 of them.", "check_against_measurements": "This film and charge haven't been checked. In the method's main check, which it missed, singly charged ions' barriers in SiO₂ and As₂Se₃ were about a quarter too low. Six looser comparisons were from 56% too low to 31% too high, and four disputed or doubtful measurements were missed by factors of 2 to 9.", "known_errors": "Cells' barriers scatter by a median 21% of their mean. A missed chain leaves a barrier too high, and a missed site too low. Searched twice as hard from another seed, 11 barriers under 2.8 eV moved by a mean of 7% (37% at worst). Higher ones are usually too high: 11 moved by a mean of 12% (39% at worst), mostly downwards. The RPA, at r²SCAN's structures, differed from 113 full shells' barriers by a mean of 4%, and VASP's r²SCAN from 14 barriers by 1%. In cells four times as large, 9 barriers at charge +1 moved by a mean of 1.4%, and 3 other saddles weren't found again. Real films have rarer and deeper traps, and other defects, than a few small cells do.", "film_alone": {"atoms_in_a_cell": {"Ge": 52, "Se": 52}, "density_g_per_cm3": 4.72, "r²SCAN_permittivity_at_Γ_as_a_median_of_three_cells": {"static": 15.19, "optical": 8.98}, "gap_at_Γ_eV": {"r²SCAN": 0.98, "r²SCAN+rVV10": 0.97, "PBEsol": 0.78, "HSE06": 1.33, "DD-PBE0": 1.3}}, "definitions": "A cell's barrier is the highest top on the lowest chain of hops found that takes the guest from its lowest site to a site at least 10 Å away, and counts from the lowest site. The search, in r²SCAN, pulled the guest from the low sites in many directions, ran elastic bands between some of them, converged the saddles that mattered, and relaxed to both sides of each. The other methods were run only at the first site and r²SCAN's one or two highest tops, so they can miss their own highest. It's that atom's own barrier, with no field and no other defect. The charge is the whole cell's, and the barrier has no correction for its images. The film's strain energy is that of its atoms as they stand, with the guest taken away, over the untouched film. Its lasting change compares the last site with the first, each emptied and relaxed. Two of the film's atoms count as bonded up to 0.33 Å over their covalent radii's sum, unless both are Si, Ge, B or P and they share two or more N, O or C neighbours. A bond is listed as broken or made only if their distance also changes by over 0.5 Å, and a metal's contacts with metals, Si or Ge aren't listed.", "this_charge's_mean_energy_over_the_stablest_at_mid-gap_eV": {"r²SCAN": 0.0, "HSE06": 0.0}, "mean_barrier_eV": {"r²SCAN": 2.0, "r²SCAN+rVV10": 2.0, "PBEsol": 1.51, "HSE06": 1.86, "DD-PBE0": 1.8}, "methods_spread_percent_of_r²SCAN's": 24, "methods_agree_on_the_cells'_order": false, "rates": {"about": "log₁₀ of the rate a second of such a move, from each method's mean barrier, with an assumed prefactor of 10¹³ a second, no field, and the film and the charge unchanged. An error of 0.2 eV is 1.5 powers of ten at 400 °C.", "100 °C": {"r²SCAN": -14.0, "r²SCAN+rVV10": -14.0, "PBEsol": -7.4, "HSE06": -12.1, "DD-PBE0": -11.3, "r²SCAN's_slowest_and_fastest_cells": [-15.0, -13.1]}, "400 °C": {"r²SCAN": -2.0, "r²SCAN+rVV10": -2.0, "PBEsol": 1.7, "HSE06": -0.9, "DD-PBE0": -0.5, "r²SCAN's_slowest_and_fastest_cells": [-2.5, -1.5]}}, "by_cell": {"cell 1": {"search": "95 pulls and 2 bands met 27 sites and 5 converged saddles, in 5,040 force calls, of which the last 3,755 gained little or nothing.", "barrier_eV": {"r²SCAN+rVV10": 2.05, "PBEsol": 1.45, "HSE06": 1.98, "DD-PBE0": 1.83}, "r²SCAN": {"lowest_site": {"film's_bonds_changed": "none", "neighbours_Å": "Se 3.67, Se 3.68, Se 3.70, Se 3.73, Se 3.75, Ge 3.91, Ge 3.91, Se 3.92, Ge 4.05, Se 4.13, Se 4.22", "guest's_Bader_charge_e": 0.82, "cell's_moment_μB": 0, "film's_strain_energy_eV": 0.1}, "highest_top": {"distance_from_the_lowest_site_Å": 7.3, "film's_bonds_changed_since_then": "none", "neighbours_Å": "Se 3.17, Se 3.29, Ge 3.53, Ge 3.55, Se 3.58, Se 3.68, Se 3.74, Se 3.81, Se 3.91, Se 4.07", "guest's_Bader_charge_e": 0.78, "cell's_moment_μB": 0, "film's_strain_energy_eV": 1.66, "atoms_within_3.6_Å_of_the_guest_xyz": "Se -1.04 -0.53 2.95; Se 1.39 2.46 -1.68; Ge -0.51 -3.11 -1.60; Ge 1.47 0.68 -3.16; Se -1.90 -1.38 -2.71"}, "hops": [{"top_eV": 1.08, "neighbours_at_the_top_Å": "Ge 3.27, Se 3.31, Se 3.31, Se 3.37, Se 3.73, Se 3.83, Se 4.02", "next_site_eV": 0.57, "neighbours_there_Å": "Se 3.31, Se 3.39, Se 3.45, Ge 3.49, Se 3.59, Se 3.62, Se 3.72, Se 3.76, Se 3.89", "guest_moves_Å": 5.8, "film's_largest_move_Å": 0.5, "lesser_sites_passed": 2}, {"neighbours_at_the_top_Å": "Se 3.17, Se 3.29, Ge 3.53, Ge 3.55, Se 3.58, Se 3.68, Se 3.74, Se 3.81, Se 3.91, Se 4.07", "next_site_eV": 1.04, "neighbours_there_Å": "Se 3.25, Se 3.39, Se 3.55, Se 3.55, Ge 3.63, Se 3.69, Ge 3.76, Se 3.92, Se 3.94", "guest_moves_Å": 6.4, "film's_largest_move_Å": 1.6, "lesser_sites_passed": 1}, {"top_eV": 1.5, "neighbours_at_the_top_Å": "Se 3.26, Se 3.28, Se 3.29, Ge 3.38, Ge 3.38, Se 3.65, Ge 3.69, Ge 3.83, Se 3.84, Se 4.20", "next_site_eV": 1.21, "neighbours_there_Å": "Se 3.20, Ge 3.37, Se 3.40, Ge 3.42, Se 3.44, Se 3.48, Se 3.49, Ge 3.59, Ge 3.60, Ge 3.98", "guest_moves_Å": 3.4, "film's_largest_move_Å": 1.6}], "film's_bonds_changed_at_the_end": {"broken": {"Ge–Ge": 1, "Ge–Se": 1}, "made": {"Ge–Se": 2}}, "lasting_change_in_the_film_eV": 0.0}}, "cell 2": {"search": "82 pulls and 7 bands met 45 sites and 6 converged saddles, in 5,809 force calls, of which the last 3,996 gained little or nothing.", "barrier_eV": {"r²SCAN": 1.93, "r²SCAN+rVV10": 1.94, "PBEsol": 1.57, "HSE06": 1.75, "DD-PBE0": 1.77}, "r²SCAN": {"lowest_site": {"film's_bonds_changed": "none", "neighbours_Å": "Se 3.35, Se 3.35, Ge 3.39, Se 3.42, Se 3.55, Ge 3.58, Se 3.66, Se 3.69, Se 3.89, Se 3.96", "guest's_Bader_charge_e": 0.77, "cell's_moment_μB": 0, "film's_strain_energy_eV": 0.49, "atoms_within_3.6_Å_of_the_guest_xyz": "Se -0.02 -1.62 -2.93; Se -1.98 2.70 0.06; Ge -0.46 -3.27 0.78; Se 1.69 2.52 1.58; Se 0.57 1.86 -2.97; Ge 2.15 -2.85 0.18"}, "highest_top": {"distance_from_the_lowest_site_Å": 4.1, "film's_bonds_changed_since_then": {"broken": {"Ge–Se": 1}, "made": {"Ge–Se": 2}}, "neighbours_Å": "Se 3.11, Se 3.24, Se 3.26, Se 3.30, Se 3.43, Ge 3.45, Se 3.66, Se 4.13", "guest's_Bader_charge_e": 0.77, "cell's_moment_μB": 0, "film's_strain_energy_eV": 2.01, "atoms_within_3.6_Å_of_the_guest_xyz": "Se -0.82 -2.67 1.37; Se 2.21 2.19 0.89; Se -1.45 1.24 2.65; Se 1.32 0.21 -3.02; Se -2.76 0.31 -2.01; Ge -0.88 1.27 -3.08"}, "hops": [{"top_eV": 1.93, "top_is": "the highest point of a pull or a band, as no saddle converged", "neighbours_at_the_top_Å": "Se 3.11, Se 3.24, Se 3.26, Se 3.30, Se 3.43, Ge 3.45, Se 3.66, Se 4.13", "next_site_eV": 0.78, "neighbours_there_Å": "Se 3.21, Se 3.27, Se 3.42, Ge 3.44, Se 3.45, Se 3.57, Ge 3.68, Se 3.83", "guest_moves_Å": 6.7, "film's_largest_move_Å": 1.9}, {"top_eV": 1.24, "neighbours_at_the_top_Å": "Se 3.08, Se 3.25, Se 3.28, Ge 3.30, Se 3.34, Se 3.52, Ge 3.62, Ge 3.69, Se 3.87, Se 4.16", "next_site_eV": 0.94, "neighbours_there_Å": "Se 3.24, Se 3.32, Se 3.37, Se 3.43, Ge 3.63, Se 3.65, Se 3.72, Ge 3.72, Ge 3.75, Se 3.82, Se 3.94, Se 3.97", "guest_moves_Å": 0.6, "film's_largest_move_Å": 2.6}, {"top_eV": 1.51, "neighbours_at_the_top_Å": "Se 3.22, Se 3.23, Se 3.50, Ge 3.54, Ge 3.61, Se 3.67, Ge 3.72, Se 3.78, Ge 3.94", "next_site_eV": 0.23, "neighbours_there_Å": "Se 3.26, Se 3.32, Se 3.46, Se 3.46, Se 3.48, Ge 3.52, Se 3.57, Ge 3.69, Ge 3.81, Se 3.87, Ge 4.06", "guest_moves_Å": 6.6, "film's_largest_move_Å": 1.8, "lesser_sites_passed": 2}, {"top_eV": 1.66, "neighbours_at_the_top_Å": "Se 3.15, Ge 3.19, Se 3.25, Se 3.38, Ge 3.53, Se 3.55, Se 3.70, Se 3.77", "next_site_eV": 1.34, "neighbours_there_Å": "Se 3.09, Se 3.13, Se 3.36, Se 3.45, Se 3.50, Se 3.56, Ge 3.59, Se 3.65, Ge 3.68, Ge 3.97", "guest_moves_Å": 5.1, "film's_largest_move_Å": 1.2}], "film's_bonds_changed_at_the_end": {"broken": {"Ge–Se": 1}, "made": {"Ge–Se": 1}}, "lasting_change_in_the_film_eV": 0.0}}}, "doubts": ["Some of these results are doubtful; see the notes after them."], "notes_on_the_results": {"doubts": ["The highest top in cell 2 is the highest point of a pull or a band, as no saddle converged, so it's rough, and more often too high than too low."]}, "run_times": ["further relaxations at one charge, in r²SCAN at the searches' cutoff, in our DFT code, 2 runs (105 atoms): 99 to 100 s each on one H100.", "a stretch of the search for hops, in r²SCAN at the searches' cutoff, in our DFT code, 2 runs (105 atoms): 639 to 743 s each on one H100.", "single points in r²SCAN, with the search for lower states, in our DFT code, 5 runs (104 to 105 atoms): 276 to 1,208 s each on 8 vCPUs (AMD EPYC 9755).", "single points in r²SCAN, then r²SCAN+rVV10, then PBEsol, with the search for lower states, in our DFT code, 4 runs (105 atoms): 376 to 523 s each on 8 vCPUs (AMD EPYC 9755).", "single points in HSE06, then DD-PBE0, with the search for lower states, in our DFT code, 4 runs (105 atoms): 48 to 63 s each on one H100.", "relaxations of the film with the guest taken out, in r²SCAN at the searches' cutoff, in our DFT code, 2 runs (104 atoms): 513 to 532 s each on 4 vCPUs (AMD EPYC 9755)."]}